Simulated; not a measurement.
{"formula": "Rb3PmEr2S6", "space_group": "C2/m", "property": "band gap", "method": {"name": "HSE06, without phonons or spin–orbit coupling", "program": "our DFT code", "known_error": "In our tests on six semiconductors with 4f electrons in the core, HSE06's gap was narrower than the measured one, mostly an edge of absorption, by 0.35 eV on average and by up to 0.6."}, "notes": ["HSE06's band edges were sought on its k-mesh, at points where the ground state's bands lie at or near their edges, and where its own levels pointed to a narrower gap. So a place that symmetry doesn't fix is usually taken from those bands, and is only rough.", "Real 4f levels can lie within the gap, and absorb light below it.", "Coordinates of k are in the reciprocal axes of the conventional cell.", "The remaining notes are on the crystal's structure and ground state.", "Pm and Er are calculated as trivalent, with their 4f electrons held in the core, so those moments and levels are left out. Their PAW files are pslibrary's, regenerated with an added f projector that was set by agreement with VASP."], "structure": {"cell": {"a": 7.019, "b": 12.157, "c": 7.964, "beta": 107.1}, "sites": [["Rb", "2a", 0, 0, 0], ["Rb", "4g", 0, 0.3352, 0], ["Pm", "2d", 0, 0.5, 0.5], ["Er", "4h", 0, 0.1668, 0.5], ["S", "4i", 0.2218, 0, 0.6937], ["S", "8j", 0.2362, 0.3286, 0.6944]], "relaxed_in": "r²SCAN+rVV10", "starting_structure": "a calculated one from the Alexandria database"}, "values": {"band_gap_eV": 3.18, "gap_type": "indirect", "valence_top_at": "Γ", "conduction_bottom_at": "zone-boundary point k = (0, 1, 0)", "least_direct_gap_eV": 3.57, "least_direct_gap_at": "near k = (0.49, 0.35, −0.47)"}, "ground_state": {"method": "r²SCAN+rVV10", "program": "our DFT code", "energy_above_hull_meV_per_atom": 4, "band_gap_eV": 2.59, "magnetic_order_without_4f_moments": "none"}, "run_times": {"this_property": ["Our DFT code, HSE06 single point with band energies (12 atoms, 30 k-points, bands at 5 k-points): 3.5 min on 16 vCPUs (Intel Xeon)."]}}